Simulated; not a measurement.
{"formula": "RbBa2NpS5", "space_group": "Immm", "property": "orbital make-up of the electronic states", "method": {"name": "r²SCAN+rVV10, with Löwdin's projections of the states", "program": "our DFT code", "known_error": "In our tests on 61 crystals, our DFT code and VASP agreed within 0.05 eV on a centre and 1 point on a share nine times in ten, but another choice of orbitals often changes a share by 10 to 60% of itself, and typically moves a centre by 0.1 eV, or by 0.3 for an early metal's d and 0.7 for a metal's p."}, "notes": ["Our DFT code projects the states on free atoms' orbitals, made orthogonal by Löwdin's method, and our own script averages over energy, so counts and shares are approximate.", "A shell's centre is the mean energy of the middle 80% of its filled states, over all its element's atoms, and its marks are the means around their 10% and 90% points. Its count includes its share of the bonds, so a formally empty shell has one too.", "Energies are from the valence-band top, and states are counted down to −12 eV, or −17 for Rb 4p, Ba 5p, Np 6d and S 3p. A shell may have gaps between its marks, so its centre is a mean and needn't be a level. Weight in a distant band can pull a mark far out, and the centre too.", "In reality the 5f states of Np are much changed by spin–orbit coupling and by correlation, which are left out, so their figures are only a rough guide.", "The shares of the highest filled and the lowest empty state are means over any states that are degenerate with them. Those within 0.3 eV can differ, since a flatter band nearby can outweigh that state.", "The rest of the states lies in shells that aren't named, such as most elements' outer s, or in no orbital, as between the atoms. Most metals' empty p shells aren't projected on, so their neighbours' counts and shares take in part of that weight.", "The empty d shell of Ba is projected on for the shares, and not for the counts.", "The d shells of Ba and Np are wide enough to take in part of the neighbours' states, so their weight in the filled states can be too high.", "These states are calculated without spin–orbit coupling, which would split Ba 5p and Rb 4p.", "The remaining notes are on the crystal's structure and ground state.", "A partly filled 5f shell has several states in r²SCAN, and a calculation can end in one that is up to 0.1 eV per atom above the lowest, with another gap and another ranking of the magnetic orders.", "The ground state's moments on neptunium are the spins alone, without the orbital moments that spin–orbit coupling brings. The real moments on neptunium, and their order, may be quite different, or they may vanish.", "r²SCAN puts the filled 5f levels of neptunium too high and the empty ones too low, so the real gap may be much wider than r²SCAN's.", "The ground state's two gaps alone don't show whether spin–orbit coupling has inverted the bands.", "With spin–orbit coupling a gap in r²SCAN+rVV10 is usually too narrow, unless the bands are inverted, so it needn't be nearer the real one than the gap without.", "r²SCAN+rVV10 can choose the wrong magnetic order, or give one to a crystal that really has none."], "caution": "The crystal's structure or ground state is in some doubt; see the notes after the results.", "values": {"filled_shells": {"Rb 4p": {"electrons_per_atom": 6.0, "centre_eV": -10.81, "lower_mark_eV": -11.0, "upper_mark_eV": -10.7}, "Ba 5p": {"electrons_per_atom": 6.0, "centre_eV": -12.57, "lower_mark_eV": -13.1, "upper_mark_eV": -11.2}, "Np 6d": {"electrons_per_atom": 2.7, "centre_eV": null, "lower_mark_eV": null, "upper_mark_eV": -2.2}, "Np 5f": {"electrons_per_atom": 3.9, "centre_eV": -1.36, "lower_mark_eV": -2.3, "upper_mark_eV": -0.4}, "S 3p": {"electrons_per_atom": 4.9, "centre_eV": -2.01, "lower_mark_eV": -3.2, "upper_mark_eV": -0.9}}, "shares_within_0.3_eV_of_the_valence_band_top_percent": {"Np 5f": 57, "S 3p": 37, "Ba 5d": 3, "Np 6d": 1, "the rest": 1}, "shares_within_0.3_eV_of_the_conduction_band_bottom_percent": {"Np 5f": 72, "S 3p": 21, "Ba 5d": 4, "Np 6d": 1, "the rest": 3}, "shares_of_the_highest_filled_state_percent": {"Np 5f": 58, "S 3p": 39, "Ba 5d": 2, "the rest": 2}, "shares_of_the_lowest_empty_state_percent": {"Np 5f": 76, "S 3p": 13, "Ba 5d": 7, "the rest": 3}}, "structure": {"cell": {"a": 5.138, "b": 7.515, "c": 14.756}, "sites": [["Rb", "2a", 0, 0, 0], ["Ba", "4j", 0.5, 0, 0.2892], ["Np", "2c", 0.5, 0.5, 0], ["S", "2d", 0.5, 0, 0.5], ["S", "8l", 0, 0.2331, 0.3698]], "relaxed_in": "r²SCAN+rVV10", "starting_structure": "a calculated one from the Alexandria database"}, "ground_state": {"method": "r²SCAN+rVV10", "program": "our DFT code", "energy_above_hull_meV_per_atom": 81, "magnetic_order": "antiferromagnetic", "kind_of_order_is_decided_in_this_method": false}, "notes_on_the_results": {"notes": ["Part of Np 6d lies far down, among the s bands, which pull its lower mark down to −12.2 eV, and can pull its centre too, which comes out at −4.73 eV, so neither is given as a value.", "The highest energy at which Rb 4p holds most of the states is −10.64 eV, with no empty range between that and the next filled states. The highest energy at which Ba 5p holds most of the states is −12.44 eV, and the next band begins 0.10 eV above that.", "The remaining notes are on the crystal's structure and ground state.", "The magnetic order is undecided, since the lowest states are too close to rank with confidence."]}, "run_times": {"this_property": ["Our DFT code, r²SCAN+rVV10 single point with density of states, 4 runs (18 atoms, 12×12×12 k-mesh for the density of states, spin-polarised): from 5.4 min (9×9×9 k-mesh) to 23 min (6×6×6 k-mesh) on 16 vCPUs, summing to 41 min.", "Of these, the runs added for the analysis of the shells (methods run: r²SCAN+rVV10) used 7.5 vCPU-hours.", "Of these, the runs added for the analysis of the band edges (methods run: r²SCAN+rVV10) used 3.3 vCPU-hours.", "A calculation may also rest on runs that weren't added for it."]}}